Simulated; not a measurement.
{"material": "amorphous SiO₂/largely crystalline HfO₂ with an oxide layer of 75% Gd and 25% Ge", "family": "dipole layers between amorphous silica and largely crystalline hafnia", "design": {"dopant": "Ge", "codopant": "Gd", "share": 75}, "added_cations_1e14_per_cm2": {"Gd": 5.44, "Ge": 1.81}, "method": "Learned potentials made this structure. NEP89 quenched the two films, and PET-MAD relaxed them, and then, with every mass set to 25 u, melted the middle of the stack at 5000 K, held it at 3200 K for 4.5 ps, cooled it to 1400 K in 9 ps and then to 100 K, and relaxed it. r²SCAN in VASP at 420 eV (PAW, Γ point, dipole correction) then relaxed it for up to 12 steps, towards 0.12 eV/Å. Atoms tagged 0 stayed where the potentials put them, and those tagged 2 moved as one body. A threshold shift is the vacuum step of a blank, which is the same stack with a layer of HfO₂, less this stack's. The learned potential is poor for open 4f shells, so it melted Y in place of Gd, and only the DFT relaxation tells the two apart. There Gd is trivalent, with its 4f electrons held in the core, so their levels are left out of the gap. Our DFT code has no PAW file of Eu, Gd or Yb with 4f in the core, so VASP calculated these cells. The undoped ones are our DFT code's.", "check_against_measurements": "This method missed its check: for six elements, differences between mean shifts were 0.32 V off, where 0.25 was allowed and predicting no change gives 0.44. That supports a large change's direction, and not its size. The other quantities are unchecked. Measured with Gd alone, in other stacks: about −0.35 V from a cap of unknown dose, though +0.11 V without the gate's silicon overlayer (Caraveo-Frescas et al., Applied Physics Letters, 2012). No measured shift was compared for Ge.", "limits": "There is no silicon channel, gate metal or fixed charge, and the layer was put at the interface by hand. The potentials have no explicit long-range electrostatics. PET-MAD's energies favour large dipoles more than r²SCAN's do, so it probably exaggerates differences between layers. The slab's free faces can set its gap. The melt's height is fixed by an assumed volume for each oxide, which the added thickness mostly repeats.", "note": "This is one small glass. Its step scatters from glass to glass by 0.6 to 1.2 V, depending on the layer, so only the mean of many is a prediction. A state's shares are of its weight inside VASP's PAW spheres, and another division would give other shares.", "zero_of_the_shifts": "The blank only adds HfO₂ to HfO₂, which should shift nothing, yet its vacuum step lies 0.26 ± 0.05 V from that of the stack with no layer, for an unknown cause. So the zero of these shifts is unsure by about that much, and those from the blank were mostly more negative than the measured ones.", "threshold_shift_of_all_cells_V": {"mean": -0.382, "standard_error": 0.074, "cells": 127, "mean_from_the_stack_with_no_layer": -0.122}, "r2SCAN": {"vacuum_step_hafnia_less_silica_eV": -1.595, "slab_gap_eV": 4.096, "highest_filled_state_shares": {"O": 0.91, "Si": 0.0, "Hf": 0.08, "Gd": 0.01, "Ge": 0.0}, "lowest_empty_state_shares": {"O": 0.14, "Si": 0.0, "Hf": 0.85, "Gd": 0.01, "Ge": 0.0}, "threshold_shift_V": 0.3, "largest_force_left_eV_per_angstrom": 0.481, "dopants": {"Gd": {"effective_coordination_number": 5.38, "oxygen_bond_angstrom": 2.29, "share_of_its_oxygens_on_Si": 0.3, "share_of_its_oxygens_on_Hf": 0.67}, "Ge": {"effective_coordination_number": 4.01, "oxygen_bond_angstrom": 1.759, "share_of_its_oxygens_on_Si": 0.5, "share_of_its_oxygens_on_Hf": 0.25}}, "Si_O_Si_bridges": 43, "oxygens_on_one_Si": 10, "O_O_bonds": 0}, "structure_from_the_learned_potentials": {"cell_angstrom": [10.5, 10.5, 29.0], "elements": "O O Si O O O O Si O O O Si O O O Si O Si Si O O O O O O O Si O Si Si O O O Si O O Si O Si O Si O O O O Si O O Si O Si O O O O Si O O Si O O Si Si O O Si Si O Si Si O O O O Hf O O O O O O O O O Hf Hf O Hf Hf O O Hf O Hf O O O Hf O Hf Hf O O O O O O Hf Hf O O O Hf Hf O O Hf O Hf O O Hf O O O Hf O O O O Hf Hf O Hf O O O Hf O O O O Hf Hf Gd Gd Gd Gd O O O Ge O O Ge O O Gd O O O O Gd O O", "tags": "100010011000011001001011001001101010111110011001111100111000010011110011221211122212221211122112112121212221221112121211222212211112221121112121111111111111111111111", "positions_angstrom": [[6.464, 9.056, 9.882], [10.329, 9.98, 5.423], [3.38, 1.358, 6.126], [6.757, 5.049, 8.32], [0.908, 9.383, 9.854], [6.169, 8.656, 5.623], [4.841, 9.188, 7.805], [3.792, 7.269, 10.738], [6.67, 2.245, 12.336], [3.032, 5.545, 5.198], [8.821, 7.913, 5.499], [7.364, 7.682, 6.166], [7.902, 3.769, 6.351], [8.284, 7.201, 10.276], [3.176, 2.283, 10.461], [0.332, 0.782, 6.241], [10.494, 8.426, 7.531], [4.139, 2.082, 9.166], [10.331, 9.633, 8.62], [9.469, 2.91, 8.347], [9.167, 4.174, 10.574], [4.723, 3.605, 8.947], [4.592, 6.17, 9.77], [5.071, 0.764, 9.539], [10.488, 4.592, 6.643], [1.016, 7.548, 5.232], [10.242, 3.439, 9.625], [3.54, 8.05, 5.86], [9.413, 3.357, 6.786], [2.426, 3.657, 14.467], [8.002, 4.412, 12.909], [0.295, 0.471, 7.845], [0.254, 2.151, 10.445], [10.304, 8.426, 5.901], [1.585, 2.425, 14.992], [1.853, 0.997, 5.806], [1.2, 8.506, 11.215], [1.674, 5.171, 14.602], [3.081, 1.968, 12.059], [6.418, 4.053, 16.171], [0.213, 1.868, 12.056], [9.912, 2.078, 5.919], [6.963, 6.157, 5.862], [6.238, 4.481, 10.939], [0.873, 4.513, 9.118], [3.625, 4.202, 5.964], [1.872, 6.428, 7.363], [2.122, 7.178, 10.752], [7.769, 8.376, 9.252], [3.975, 8.81, 10.204], [5.588, 4.864, 9.505], [1.822, 8.84, 12.654], [3.558, 1.579, 7.733], [3.666, 2.724, 5.274], [3.022, 3.352, 12.961], [5.056, 9.646, 9.34], [4.328, 7.137, 12.273], [4.324, 0.111, 5.659], [2.386, 6.914, 5.879], [5.187, 4.408, 6.331], [7.48, 7.823, 7.766], [8.983, 7.227, 11.75], [4.714, 9.126, 6.204], [2.556, 3.998, 7.187], [9.91, 5.975, 12.207], [9.413, 4.439, 12.149], [6.56, 3.861, 12.411], [1.669, 1.253, 12.374], [6.7, 4.818, 6.708], [1.29, 4.928, 7.599], [5.499, 4.345, 13.494], [8.836, 9.6, 9.19], [6.43, 5.792, 23.738], [1.18, 8.546, 21.977], [6.441, 3.782, 18.16], [1.172, 5.818, 21.786], [8.263, 4.824, 18.162], [6.374, 8.898, 16.031], [4.747, 6.371, 15.011], [4.684, 8.548, 21.966], [4.682, 0.573, 21.781], [6.43, 0.542, 23.733], [1.393, 7.524, 16.868], [2.927, 5.793, 23.732], [9.932, 9.666, 22.275], [8.178, 1.829, 23.37], [2.796, 4.718, 20.117], [8.179, 7.078, 23.368], [1.102, 0.73, 19.633], [2.819, 1.848, 19.801], [10.487, 3.378, 12.712], [4.68, 1.83, 23.364], [4.678, 3.296, 21.975], [4.548, 0.761, 19.666], [9.894, 3.767, 16.392], [9.93, 8.23, 23.802], [2.889, 10.207, 16.544], [8.389, 0.511, 19.647], [6.428, 8.233, 23.789], [2.631, 8.668, 18.052], [4.68, 7.083, 23.359], [4.518, 8.0, 17.998], [6.428, 2.983, 23.799], [9.942, 1.875, 19.9], [1.176, 3.294, 21.975], [9.927, 5.789, 23.738], [8.186, 8.543, 21.977], [9.962, 8.44, 17.219], [9.925, 4.412, 22.268], [9.926, 2.981, 23.795], [4.704, 4.9, 18.027], [9.934, 4.626, 20.13], [8.24, 6.037, 19.699], [2.926, 4.414, 22.268], [9.958, 9.898, 20.245], [2.933, 8.232, 23.789], [0.32, 5.441, 16.18], [9.933, 0.54, 23.747], [9.743, 3.316, 18.381], [2.509, 7.294, 19.529], [2.927, 2.982, 23.795], [2.933, 9.665, 22.264], [8.185, 0.567, 21.79], [4.681, 5.818, 21.782], [6.769, 7.313, 19.274], [1.178, 1.829, 23.367], [2.934, 0.541, 23.731], [9.924, 7.106, 19.039], [9.451, 6.857, 16.124], [6.454, 10.146, 20.041], [4.767, 10.22, 15.831], [6.43, 4.414, 22.269], [8.176, 3.289, 21.975], [1.177, 7.08, 23.366], [9.98, 9.722, 15.567], [5.082, 2.432, 18.775], [8.177, 5.817, 21.786], [1.095, 5.962, 19.696], [6.526, 4.727, 20.103], [2.959, 9.864, 19.871], [1.175, 0.571, 21.786], [5.188, 0.012, 17.849], [6.436, 9.665, 22.264], [6.404, 8.896, 18.067], [4.628, 6.322, 19.57], [2.822, 7.372, 13.892], [1.017, 0.777, 16.153], [9.013, 9.656, 13.567], [5.379, 1.321, 14.884], [4.168, 8.958, 14.421], [0.991, 2.071, 17.94], [5.153, 4.68, 15.201], [3.648, 3.802, 15.584], [8.373, 9.57, 18.1], [5.823, 1.002, 13.218], [6.779, 10.039, 13.301], [7.955, 2.196, 18.432], [5.981, 7.858, 13.905], [1.119, 4.867, 17.984], [4.259, 0.93, 12.428], [0.834, 9.856, 18.072], [7.989, 7.658, 12.941], [3.037, 3.472, 18.327], [9.609, 0.877, 12.607], [10.082, 8.424, 11.738]]}, "structure_after_r2SCAN": {"cell_angstrom": [10.5, 10.5, 29.0], "elements": "O O Si O O O O Si O O O Si O O O Si O Si Si O O O O O O O Si O Si Si O O O Si O O Si O Si O Si O O O O Si O O Si O Si O O O O Si O O Si O O Si Si O O Si Si O Si Si O O O O Hf O O O O O O O O O Hf Hf O Hf Hf O O Hf O Hf O O O Hf O Hf Hf O O O O O O Hf Hf O O O Hf Hf O O Hf O Hf O O Hf O O O Hf O O O O Hf Hf O Hf O O O Hf O O O O Hf Hf Gd Gd Gd Gd O O O Ge O O Ge O O Gd O O O O Gd O O", "tags": "100010011000011001001011001001101010111110011001111100111000010011110011221211122212221211122112112121212221221112121211222212211112221121112121111111111111111111111", "positions_angstrom": [[6.446, 9.039, 9.878], [10.329, 9.98, 5.423], [3.38, 1.358, 6.126], [6.757, 5.049, 8.32], [0.902, 9.445, 9.847], [6.169, 8.656, 5.623], [4.841, 9.188, 7.805], [3.713, 7.284, 10.617], [6.424, 2.492, 11.991], [3.032, 5.545, 5.198], [8.821, 7.913, 5.499], [7.364, 7.682, 6.166], [7.902, 3.769, 6.351], [8.348, 7.258, 10.263], [3.081, 2.21, 10.35], [0.332, 0.782, 6.241], [10.494, 8.426, 7.531], [4.152, 2.08, 9.14], [10.331, 9.633, 8.62], [9.469, 2.91, 8.347], [9.171, 4.228, 10.524], [4.723, 3.605, 8.947], [4.474, 6.212, 9.588], [5.111, 0.783, 9.521], [10.488, 4.592, 6.643], [1.016, 7.548, 5.232], [10.245, 3.443, 9.618], [3.54, 8.05, 5.86], [9.413, 3.357, 6.786], [2.758, 3.816, 14.236], [7.998, 4.424, 12.833], [0.295, 0.471, 7.845], [0.207, 2.164, 10.484], [10.304, 8.426, 5.901], [1.815, 2.724, 14.884], [1.853, 0.997, 5.806], [1.227, 8.574, 11.199], [1.956, 5.28, 14.296], [3.058, 1.953, 11.948], [6.838, 4.156, 15.811], [0.166, 1.928, 12.1], [9.912, 2.078, 5.919], [6.963, 6.157, 5.862], [6.226, 4.8, 10.877], [0.891, 4.499, 9.116], [3.625, 4.202, 5.964], [1.872, 6.428, 7.363], [2.052, 7.218, 10.662], [7.772, 8.398, 9.241], [3.931, 8.85, 10.159], [5.529, 4.94, 9.436], [1.944, 8.946, 12.578], [3.558, 1.579, 7.733], [3.666, 2.724, 5.274], [3.244, 3.38, 12.744], [5.05, 9.66, 9.33], [4.292, 7.11, 12.12], [4.324, 0.111, 5.659], [2.386, 6.914, 5.879], [5.187, 4.408, 6.331], [7.48, 7.823, 7.766], [9.055, 7.294, 11.732], [4.714, 9.126, 6.204], [2.556, 3.998, 7.187], [9.942, 6.013, 12.187], [9.406, 4.495, 12.092], [6.505, 4.084, 12.302], [1.64, 1.352, 12.445], [6.7, 4.818, 6.708], [1.29, 4.928, 7.599], [5.556, 4.734, 13.402], [8.82, 9.634, 9.153], [6.853, 5.863, 23.289], [1.603, 8.617, 21.528], [6.883, 3.812, 17.777], [1.595, 5.889, 21.337], [8.704, 4.854, 17.772], [6.887, 9.14, 15.575], [4.909, 6.607, 15.043], [5.107, 8.619, 21.516], [5.105, 0.644, 21.331], [6.853, 0.613, 23.284], [1.955, 7.932, 16.237], [3.35, 5.864, 23.282], [10.356, 9.737, 21.826], [8.601, 1.9, 22.921], [3.186, 4.785, 19.625], [8.602, 7.149, 22.918], [1.505, 0.789, 19.229], [3.231, 1.883, 19.361], [10.482, 3.464, 12.711], [5.103, 1.902, 22.915], [5.102, 3.368, 21.526], [4.963, 0.821, 19.236], [10.002, 3.505, 16.034], [10.353, 8.302, 23.353], [3.397, 10.609, 16.439], [8.788, 0.524, 19.252], [6.851, 8.304, 23.34], [3.085, 8.839, 17.634], [5.103, 7.154, 22.91], [4.978, 8.202, 17.592], [6.851, 3.054, 23.35], [10.326, 1.895, 19.547], [1.599, 3.365, 21.525], [10.35, 5.86, 23.289], [8.609, 8.614, 21.528], [10.422, 8.476, 16.854], [10.348, 4.484, 21.818], [10.349, 3.052, 23.346], [5.136, 4.989, 17.499], [10.352, 4.664, 19.721], [8.666, 6.106, 19.262], [3.349, 4.485, 21.818], [10.38, 9.941, 19.826], [3.356, 8.304, 23.339], [0.428, 5.132, 15.691], [10.356, 0.612, 23.297], [10.102, 3.29, 18.054], [2.852, 7.322, 18.909], [3.35, 3.053, 23.345], [3.356, 9.736, 21.814], [8.608, 0.638, 21.34], [5.104, 5.889, 21.333], [7.222, 7.344, 18.754], [1.601, 1.9, 22.917], [3.357, 0.612, 23.282], [10.35, 7.144, 18.649], [9.966, 6.841, 15.777], [6.88, 10.163, 19.651], [5.19, 10.396, 15.528], [6.853, 4.485, 21.82], [8.599, 3.361, 21.526], [1.6, 7.151, 22.917], [10.251, 9.806, 15.349], [5.47, 2.537, 18.404], [8.6, 5.888, 21.336], [1.498, 5.966, 19.24], [6.927, 4.797, 19.659], [3.394, 9.919, 19.5], [1.598, 0.642, 21.336], [5.786, 0.168, 17.472], [6.859, 9.737, 21.815], [6.882, 8.984, 17.607], [5.038, 6.42, 19.088], [2.805, 7.54, 14.035], [1.4, 0.833, 15.747], [8.86, 9.723, 13.649], [5.623, 1.534, 14.566], [4.332, 9.099, 14.343], [1.329, 2.099, 17.593], [5.408, 4.936, 15.197], [3.935, 3.934, 15.388], [8.831, 9.586, 17.728], [5.825, 1.123, 12.872], [6.711, 10.128, 12.9], [8.307, 2.222, 18.113], [5.928, 7.83, 13.472], [1.346, 4.904, 17.467], [4.188, 0.866, 12.314], [1.248, 9.902, 17.714], [8.06, 7.694, 12.919], [3.424, 3.475, 17.808], [9.557, 0.969, 12.692], [10.141, 8.49, 11.771]]}, "run_times": ["melt and quench of 2 cells with the learned potential PET-MAD, 64 runs (165 atoms): 3,140 to 6,475 s each on 4 vCPUs (AMD EPYC, Intel Xeon).", "r²SCAN relaxation in VASP, 128 runs (165 atoms): 1,196 to 7,557 s each on 16 vCPUs (AMD EPYC, Intel Xeon).", "HSE06 single point in VASP, 4 runs (165 atoms): 1,632 to 2,377 s each on 16 vCPUs (AMD EPYC)."]}